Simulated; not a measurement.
{"formula": "Cu6GeSi", "space_group": "P4/mmm", "property": "optical response and colour of a metal", "method": {"name": "r²SCAN", "program": "dft", "known_error": "In our tests on 21 metals, its reflectance near 633 nm missed the measured one by 4 percentage points in the median, but by 19 to 28 in copper, TiN and AuAl₂, and in an earlier test by 38 in VN."}, "notes": ["The spectrum is that of independent particles, without local fields or spin–orbit coupling. The free electrons' damping isn't calculated, but taken as 0.1 eV. The transitions between bands are smeared by 0.1 eV, and their lifetimes, which would smooth peaks and dips, are left out.", "A reflectance is a flat surface's at normal incidence, and the colour is that of its mirror reflection in daylight. They and ε are means over polarisations. The film is free-standing and has that mean ε, and the sunlight is AM1.5G. The sphere is far smaller than the wavelength, and a value for a range is a mean over photon energy.", "r²SCAN puts the filled d bands of Cu too high, so any transitions from them begin too low, in a true metal by some tenths of an eV.", "The lowest plasmon is taken as the first energy at which ε₁ rises through zero with an ε₂ under 2, or under 5 if that zero is sharp. The strongest peak of energy loss can lie far higher. Over 8 eV ε₁ often grazes zero, so the plasmon can be many eV wide, and another zero could have counted. Its energy hasn't been tested against measurement."], "values": {"unscreened_plasma_energy_of_free_electrons_eV": 8.05, "least_unscreened_plasma_energy_over_polarisations_eV": 7.95, "polarisation_of_plasmon_and_onset": "none, as they are those of the mean ε", "lowest_plasmon_eV": 17.77, "interband_onset_eV": null, "reflectance_percent": {"450 nm": 44, "550 nm": 75, "633 nm": 86, "650 nm": 87}, "permittivity_at_633_nm": {"ε1": -19, "ε2": 6.8}, "interband_ε2": {"0.5 eV": 23, "0.75 eV": 20, "1 eV": 28, "1.25 eV": 31, "1.5 eV": 21, "2 eV": 5.4, "3 eV": 7.7, "5 eV": 7.7}, "plasmonic_quality_−ε1/ε2_at_633_nm": 2.8, "colour_CIELAB": {"L*": 89, "a*": 1, "b*": 25, "C*": 25}, "sunlight_absorbed_by_an_opaque_piece_percent": 23, "daylight_through_a_10_nm_film_percent": 45, "width_of_hyperbolic_range_eV": 0.0, "absorption_of_a_small_sphere_in_water_um2_per_um3": {"400 to 700 nm": 27, "700 to 1350 nm": 2.1}, "mean_interband_ε2_from_800_to_2500_nm": 25}, "structure": {"cell": {"a": 3.635, "c": 7.271}, "sites": [["Cu", "1a", 0, 0, 0], ["Cu", "1b", 0, 0, 0.5], ["Cu", "4i", 0, 0.5, 0.258], ["Ge", "1c", 0.5, 0.5, 0], ["Si", "1d", 0.5, 0.5, 0.5]], "relaxed_in": "r²SCAN", "starting_structure": "a calculated one from the Alexandria database"}, "ground_state": {"method": "r²SCAN", "program": "dft", "energy_above_hull_meV_per_atom": 48, "magnetic_order": "none"}, "notes_on_the_results": {"notes": ["The free electrons' plasma energy is 8.05 eV (8.1 across c and 8.0 along c). The mean ε₁ first rises through zero at 3.29 eV, but with an ε₂ of 8.0 that is too damped to count as a plasmon. The lowest zero that is sharp, or has little loss, is the plasmon at 17.77 eV.", "Up to 8 eV, the mean ε₂ of the transitions between bands has local peaks of 32 at 1.2 eV and 13 at 4.0 eV. It is already over 1 at 0.3 eV, the lowest energy that is looked at, so no onset is given. A clear window, in which it stays under 1 just above the plasmon, is looked for only where the plasmon lies under 5 eV.", "Between 0.5 and 5 eV, a small sphere of it in water absorbs with its most prominent peak at 2.64 eV, where its cross-section for each volume is 44 μm² per μm³ and ε is −3.6 + 6.4i. By 5 eV that cross-section has risen further, to 63. The sphere's plasmon needs ε₁ near −3.5 and a small ε₂."]}, "run_times": {"this_property": ["r²SCAN single point with independent-particle optics (8 atoms, 576 k-points, 100 bands, k·p interpolation between the k-points): 70 s on 4 vCPUs (AMD EPYC)."]}}